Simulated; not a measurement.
{"formula": "ZnTiO3", "space_group": "Cmc2_1", "property": "orbital make-up of the electronic states", "method": {"name": "r²SCAN, with Löwdin's projections of the states", "program": "our DFT code", "known_error": "In our tests on 61 crystals, our DFT code and VASP agreed within 0.05 eV on a centre and 1 point on a share nine times in ten, but another choice of orbitals often changes a share by 10 to 60% of itself, and typically moves a centre by 0.1 eV, or by 0.3 for an early metal's d and 0.7 for a metal's p."}, "notes": ["Our DFT code projects the states on free atoms' orbitals, made orthogonal by Löwdin's method, and our own script averages over energy, so counts and shares are approximate.", "A shell's centre is the mean energy of the middle 80% of its filled states, over all its element's atoms, and its marks are the means around their 10% and 90% points. Its count includes its share of the bonds, so a formally empty shell has one too.", "What a shell has below the lowest energy that is counted, as in the 2s bands of N, O and F, is left out, so its count can be short.", "In our tests against measurement (in arXiv:1505.05245 and arXiv:2007.11150), r²SCAN put the d states of Zn and Cd 1.6 to 3.2 eV too high.", "Energies are from the valence-band top, and states are counted down to −12 eV, or −17 for Zn 3d. A shell may have gaps between its marks, so its centre is a mean and needn't be a level. Weight in a distant band can pull a mark far out, and the centre too.", "The shares of the highest filled and the lowest empty state are means over any states that are degenerate with them. Those within 0.3 eV can differ, since a flatter band nearby can outweigh that state.", "The rest of the states lies in shells that aren't named, such as most elements' outer s, or in no orbital, as between the atoms. Most metals' empty p shells aren't projected on, so their neighbours' counts and shares take in part of that weight.", "The remaining notes are on the crystal's structure and ground state.", "The gap in r²SCAN is typically 20 to 30% too narrow, by our tests."], "structure": {"cell": {"a": 3.02, "b": 13.706, "c": 5.093}, "sites": [["Zn", "4a", 0, 0.0455, 0], ["Ti", "4a", 0, 0.3268, 0.0194], ["O", "4a", 0, 0.0964, 0.3496], ["O", "4a", 0, 0.2448, 0.6625], ["O", "4a", 0, 0.4193, 0.2816]], "relaxed_in": "r²SCAN", "starting_structure": "a calculated one from the Alexandria database"}, "values": {"filled_shells": {"Zn 3d": {"electrons_per_atom": 9.9, "centre_eV": -4.56, "lower_mark_eV": -5.7, "upper_mark_eV": -2.1}, "Ti 3d": {"electrons_per_atom": 1.9, "centre_eV": -3.36, "lower_mark_eV": -5.4, "upper_mark_eV": -1.3}, "O 2p": {"electrons_per_atom": 5.1, "centre_eV": -2.7, "lower_mark_eV": -5.4, "upper_mark_eV": -0.7}}, "shares_within_0.3_eV_of_the_valence_band_top_percent": {"O 2p": 84, "Zn 3d": 13, "Ti 3d": 2, "the rest": 2}, "shares_within_0.3_eV_of_the_conduction_band_bottom_percent": {"Ti 3d": 83, "O 2p": 11, "the rest": 5}, "shares_of_the_highest_filled_state_percent": {"O 2p": 85, "Zn 3d": 12, "Ti 3d": 1, "the rest": 2}, "shares_of_the_lowest_empty_state_percent": {"Ti 3d": 87, "O 2p": 7, "the rest": 6}}, "ground_state": {"method": "r²SCAN", "program": "our DFT code", "energy_above_hull_meV_per_atom": 69, "magnetic_order": "none"}, "notes_on_the_results": {"notes": ["The remaining notes are on the crystal's structure and ground state.", "Another structure of this formula, one from the Materials Project in space group R-3, lies 61 meV per atom below the crystal."]}, "run_times": {"this_property": ["Our DFT code, r²SCAN single point with density of states (10 atoms, 405 k-points, 3,971-point k-mesh for the density of states): 28 s on 16 vCPUs (AMD EPYC)."]}}